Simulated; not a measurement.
{"what": "The least recoil energy that knocks TiCl₃ off a surface, as in sputtering and in the ion step of plasma atomic layer etching", "surface": "bare TiN(100), then modified (N replaced by 3 Cl: 4 in the cell, or 5.6 per nm²)", "kick": "It's given to the group TiCl₃, led by its Ti, along the outward normal. All its atoms get the same velocity, whereas a real collision usually hits one. Of a recoil of the Ti alone, only 31% would be the motion of the group as a whole, so its threshold could be quite different.", "series": "Other records change the material, its ending, the modifier, its coverage, the kicked atoms or the angle.", "method": "Born–Oppenheimer molecular dynamics in plane-wave PAW DFT, with r²SCAN in VASP, a cutoff of 400 eV and no dipole correction. It has a shifted 2×2 mesh, Gaussian smearing of 0.2 eV, whose free energy it follows, and the PAW files Cl, N and Ti_pv.", "search": "The kicked atoms are given one common velocity, and the rest start still, at 0 K. Velocity Verlet moves them on VASP's forces, with no thermostat and a time step that keeps each move under about 0.1 Å. As bonds stretch, the electrons are solved again from spin-polarised starts, and a lower state is taken. A trial near the threshold then goes back to about where that state became the lower. The energy that it still gains is added to the outward motion of the kicked atoms and their ligands. A trial ends once the leading atom has turned back, or has come clear, with whatever it carries, by 2.5 Å more than the covalent radii's sum and at least 4 Å, or by 0.8 Å less once it's over the whole slab and pulled by under 0.2 eV/Å. One that does neither in 1.6 ps or 700 steps, or that nears the slab's next image, counts as not leaving. One that is clear counts as leaving if it has energy to spare. That is its kinetic energy along the normal, less the binding that remains and the numerical drift of the total energy, of which a hot molecule, or one with atoms that weren't kicked, is charged only its rise's share. The binding comes from the slab and the fragment calculated apart, each neutral and as it stands. Kicks are tried until one that takes it off and one that doesn't lie within 6%. That assumes that a stronger kick never does less, which can fail where the atom runs into others or can take them with it. Where that seemed likely, a weaker kick was tried too.", "limits": "This is one site and one direction, and counts only the first flight. What leaves is taken to be neutral, and the electrons stay in their lowest state that was found. Their total spin is free to change, which a real flight may be too quick for, and would then cost more. There are no vibrations, which would spread the threshold, and no spin–orbit coupling, which would lower it for a heavy open-shell atom. It isn't the ion energy at which sputtering begins, since an ion passes on only part of its energy, and that has to be turned outwards.", "check_against_measurements": "Three thresholds in r²SCAN were checked against electron-beam damage. A threshold's largest part is the energy to free an atom, which was checked by 24 elements' cohesive energies, without zero-point or spin–orbit terms. In r²SCAN those are a mean of 0.36 eV (6%) off, and the differences between elements 0.51 eV (25%), of which 94% have the right sign. The three thresholds meet the marks that were set beforehand, and those differences miss theirs, of 20%. Neither check has a surface of this sort, so it's unchecked.", "slab": "Ti₃₂Cl₁₂N₂₈, over 71 Å². The slab was cut from the bulk crystal, with 4 atomic layers. The lowest 2 are held at the bulk's places. The modified layer is the lowest, in r²SCAN+rVV10 in our DFT code, of those that learned potentials proposed after 15,744 trial structures. A plasma leaves a layer that is less ordered, and often thicker. Its lattice is r²SCAN+rVV10's, from our DFT code. Its free atoms were relaxed in r²SCAN in VASP, to a largest force of 0.04 eV/Å.", "threshold_in_r²SCAN": {"eV": 0.749, "between_eV": [0.7456, 0.7788], "found": "where the spare energy vanishes, by interpolation", "the_Ti_leaves_just_above_it_as": "TiCl₄"}, "the_kicked_atoms": {"about": "In r²SCAN, before the kick. Bonds are judged by distance, up to 1.25 times the covalent radii's sum, but none is counted between a compound's cations, and only one for an H on a non-metal. Bader's charges scatter by about 0.1 e between like atoms.", "kicked_mass_Da": 154.2, "depth_of_the_Ti_under_the_highest_atom_Å": 1.39, "bonds_to_the_rest_Å": {"Ti–Cl": [2.33, 2.51]}, "bonds_within_the_group_Å": {"Ti–Cl": [2.19, 2.2, 2.22]}, "Bader_charges_e": {"the_kicked_Ti": 1.98, "the_whole_group": 0.51, "mean_of_the_atoms_that_hold_it": {"Cl": -0.63}}}, "frozen_removal_energy": {"about": "The energy to take the kicked atoms far away with every atom frozen, theirs and the slab's, as single points on the r²SCAN structure. The slab and the free atoms are each neutral, and each the lowest that a few starting spins led to. The other methods start from r²SCAN's electronic states, and only rVV10 has long-range dispersion. Nothing relaxes, so it's more than a desorption energy.", "eV": {"r²SCAN": 2.8, "r²SCAN+rVV10": 3.17, "PBEsol": 3.01, "RPBE": 2.15}, "the_methods": "agree that it costs energy", "spread_eV": 1.02, "spread_%_of_r²SCAN's": 36.3, "moments_in_r²SCAN_μB": {"free TiCl₃": 1, "the slab that is left": 0.0}}, "trials_in_r²SCAN": [{"kick_eV": 0.6545, "outcome": "TiCl₄ comes clear, but would fall back", "after_fs": 609, "steps_calculated": 218, "highest_rise_of_the_group's_centre_Å": 1.86, "kinetic_energy_along_the_normal_eV": 0.1, "binding_that_remains_eV": 0.14, "spare_eV": -0.03, "drift_of_the_total_energy_%_of_the_kick": -4.2}, {"kick_eV": 0.7139, "outcome": "TiCl₄ comes clear, but would fall back", "after_fs": 589, "steps_calculated": 211, "highest_rise_of_the_group's_centre_Å": 1.98, "kinetic_energy_along_the_normal_eV": 0.11, "binding_that_remains_eV": 0.13, "spare_eV": -0.02, "drift_of_the_total_energy_%_of_the_kick": -4.1}, {"kick_eV": 0.7456, "outcome": "TiCl₄ comes clear, but would fall back", "after_fs": 583, "steps_calculated": 209, "highest_rise_of_the_group's_centre_Å": 2.03, "kinetic_energy_along_the_normal_eV": 0.11, "binding_that_remains_eV": 0.12, "spare_eV": 0.0, "drift_of_the_total_energy_%_of_the_kick": -4.2}, {"kick_eV": 0.7788, "outcome": "TiCl₄ leaves", "after_fs": 578, "steps_calculated": 207, "highest_rise_of_the_group's_centre_Å": 2.11, "kinetic_energy_along_the_normal_eV": 0.12, "binding_that_remains_eV": 0.11, "spare_eV": 0.02, "drift_of_the_total_energy_%_of_the_kick": -5.7}, {"kick_eV": 0.9268, "outcome": "TiCl₄ leaves", "after_fs": 485, "steps_calculated": 174, "highest_rise_of_the_group's_centre_Å": 2.19, "kinetic_energy_along_the_normal_eV": 0.17, "binding_that_remains_eV": 0.08, "spare_eV": 0.1, "drift_of_the_total_energy_%_of_the_kick": -5.4}, {"kick_eV": 1.519, "outcome": "TiCl₄ leaves", "after_fs": 364, "steps_calculated": 131, "highest_rise_of_the_group's_centre_Å": 2.75, "kinetic_energy_along_the_normal_eV": 0.48, "binding_that_remains_eV": 0.1, "spare_eV": 0.39, "drift_of_the_total_energy_%_of_the_kick": -3.1}, {"kick_eV": 2.531, "outcome": "TiCl₄ leaves", "after_fs": 188, "steps_calculated": 68, "highest_rise_of_the_group's_centre_Å": 2.12, "kinetic_energy_along_the_normal_eV": 1.05, "binding_that_remains_eV": 0.07, "spare_eV": 1.04, "gained_by_changes_of_spin_state_eV": 0.01, "drift_of_the_total_energy_%_of_the_kick": -5.9}, {"kick_eV": 4.219, "outcome": "TiCl₄ leaves", "after_fs": 165, "steps_calculated": 60, "highest_rise_of_the_group's_centre_Å": 2.63, "kinetic_energy_along_the_normal_eV": 2.2, "binding_that_remains_eV": 0.13, "spare_eV": 2.06, "gained_by_changes_of_spin_state_eV": 0.05, "drift_of_the_total_energy_%_of_the_kick": 0.4}], "the_slowest_flight_that_left": {"about": "In r²SCAN, after the kick of 0.7788 eV. The rise, the kinetic energy and the pull are along the normal, for the centre of mass of the kicked atoms with any ligands that hung on them, less any that have broken away. Their moment is that within the PAW spheres, which hold only part of it.", "columns": ["fs", "rise_Å", "kinetic_energy_eV", "the_cell's_potential_energy_eV", "pull_back_eV_per_Å", "moment_μB"], "rows": [[66.94, 0.51, 0.19, 0.32, 0.86, 0.0], [210.09, 1.0, 0.11, 0.32, 0.13, 0.0], [381.32, 1.5, 0.04, 0.34, -0.46, 0.0], [541.31, 2.0, 0.09, 0.32, 0.29, 0.0]], "hardest_pull_eV_per_Å": 1.57, "at_a_rise_of_Å": 0.36, "as_TiCl₄_comes_clear": {"angle_from_the_normal_deg": 15, "kinetic_energy_of_its_sideways_motion_eV": 0.01, "kinetic_energy_of_its_rotation_and_vibration_eV": 0.2, "kinetic_energy_of_the_slab_eV": 0.11, "largest_move_of_an_atom_of_the_slab_Å": 0.18}}, "tests_of_the_method": {"The frozen removal energy in r²SCAN on a shifted 4×4 mesh": {"eV": 2.87, "difference_eV": 0.07, "difference_%": 2.4}}, "structure": {"about": "In Å, with atoms counted from 0.", "cell": [[8.449, 0.0, 0.0], [0.0, 8.449, 0.0], [0.0, 0.0, 26.1]], "symbols": ["Ti", "Ti", "Ti", "Ti", "Ti", "Ti", "Ti", "Ti", "N", "N", "N", "N", "N", "N", "N", "N", "Ti", "Ti", "Ti", "Ti", "Ti", "Ti", "Ti", "Ti", "N", "N", "N", "N", "N", "N", "N", "N", "Ti", "Ti", "Ti", "Ti", "Ti", "Ti", "Ti", "Ti", "N", "N", "N", "N", "N", "N", "N", "N", "Ti", "Ti", "Ti", "Ti", "Ti", "Ti", "Ti", "Ti", "N", "N", "N", "N", "Cl", "Cl", "Cl", "Cl", "Cl", "Cl", "Cl", "Cl", "Cl", "Cl", "Cl", "Cl"], "positions": [[2.112, 4.224, 2.0], [4.224, 6.336, 2.0], [2.112, 0.0, 2.0], [4.224, 2.112, 2.0], [6.336, 4.224, 2.0], [0.0, 6.336, 2.0], [6.336, 0.0, 2.0], [0.0, 2.112, 2.0], [4.224, 4.224, 2.0], [6.336, 6.336, 2.0], [4.224, 0.0, 2.0], [6.336, 2.112, 2.0], [0.0, 4.224, 2.0], [2.112, 6.336, 2.0], [0.0, 0.0, 2.0], [2.112, 2.112, 2.0], [4.224, 4.224, 4.112], [6.336, 6.336, 4.112], [4.224, 0.0, 4.112], [6.336, 2.112, 4.112], [0.0, 4.224, 4.112], [2.112, 6.336, 4.112], [0.0, 0.0, 4.112], [2.112, 2.112, 4.112], [6.336, 4.224, 4.112], [0.0, 6.336, 4.112], [6.336, 0.0, 4.112], [0.0, 2.112, 4.112], [2.112, 4.224, 4.112], [4.224, 6.336, 4.112], [2.112, 0.0, 4.112], [4.224, 2.112, 4.112], [6.336, 4.214, 6.239], [0.029, 6.353, 6.266], [6.315, 0.012, 6.303], [0.063, 2.1, 6.195], [2.126, 4.244, 6.199], [4.186, 6.351, 6.157], [2.115, -0.018, 6.198], [4.19, 2.102, 6.407], [0.017, 4.218, 6.278], [2.109, 6.333, 6.174], [0.004, 0.013, 6.309], [2.122, 2.114, 6.219], [4.221, 4.226, 6.264], [6.308, 6.341, 6.241], [4.203, -0.005, 6.314], [6.352, 2.111, 6.269], [-0.16, 4.459, 8.361], [-0.113, 6.324, 12.751], [-0.232, -0.235, 8.453], [4.242, 2.254, 10.54], [4.425, 4.156, 8.313], [6.204, 6.307, 8.354], [4.357, 0.193, 8.443], [6.375, 2.123, 8.433], [4.264, 2.175, 8.522], [6.386, 4.203, 8.304], [-0.257, 6.336, 8.292], [6.287, -0.018, 8.435], [-1.929, 7.235, 13.597], [2.667, 3.04, 11.868], [-0.27, 8.054, 10.938], [-0.043, 4.598, 14.142], [6.424, 2.378, 11.014], [4.189, 0.024, 10.919], [2.153, 7.915, 8.716], [2.194, 4.67, 8.768], [-0.101, 4.817, 10.979], [1.758, -1.179, 13.393], [4.856, -2.926, 10.294], [0.39, 2.11, 8.895]], "held_atoms": [0, 1, 2, 3, 4, 5, 6, 7, 8, 9, 10, 11, 12, 13, 14, 15, 16, 17, 18, 19, 20, 21, 22, 23, 24, 25, 26, 27, 28, 29, 30, 31], "kicked_atoms": [49, 60, 63, 69], "direction_of_the_kick": [0, 0, 1], "moves_of_over_0.2_Å_by_the_end_of_the_trial_at_0.7788_eV": {"Ti 49": [-0.06, -0.21, 2.5], "Cl 60": [-0.07, -0.05, 1.14], "Cl 63": [-0.12, 1.33, 3.31], "Cl 68": [0.01, -0.48, 3.04], "Cl 69": [-0.18, 0.03, 1.37]}}, "run_times": ["r²SCAN relaxation in VASP (72 atoms): 1,733 s on 32 vCPUs (Intel Xeon).", "single point in VASP (r²SCAN), 12 runs (67 to 72 atoms): 406 to 1,136 s each on 32 vCPUs (AMD EPYC, Intel Xeon).", "single points of a free atom or molecule in VASP, in several spin states (r²SCAN), 9 runs (4 to 5 atoms): 170 to 460 s each on 16 vCPUs (AMD EPYC, Intel Xeon).", "a leg of a r²SCAN trajectory in VASP, 22 runs (72 atoms): 374 to 5,158 s each on 32 vCPUs (AMD EPYC, Intel Xeon).", "single points in VASP (r²SCAN, r²SCAN+rVV10, PBEsol, RPBE), 2 runs (68 to 72 atoms): 309 to 385 s each on 32 vCPUs (AMD EPYC, Intel Xeon).", "single points of a free atom or molecule in VASP, in several spin states (r²SCAN, r²SCAN+rVV10, PBEsol, RPBE) (4 atoms): 207 s on 16 vCPUs (AMD EPYC).", "r²SCAN single point in VASP, with Bader's charges by critic2 (72 atoms): 343 s on 32 vCPUs (AMD EPYC)."]}